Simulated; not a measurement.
{"formula": "LaAu3Sc4O12", "space_group": "Im-3", "property": "effective masses", "method": {"name": "r²SCAN without spin–orbit coupling or phonons, as the bare bands' conductivity masses, averaged over each edge's carriers at 300 K", "program": "The DFT code and BoltzTraP2 26.3.1", "known_error": "We have no test on the edges of a gap that may lie between d levels, whose masses depend strongly on the functional."}, "notes": ["The distance to the next band is the least at one k-point, among the states within 0.1 eV of the edge.", "Coordinates of k are in the reciprocal axes of the conventional cell.", "The remaining notes are on the crystal's structure and ground state.", "In our tests on compounds of Rh, Ir, Pd, Pt or Au with oxygen or a halogen, the gap in r²SCAN was typically 30 to 50% narrower than HSE06's, which may itself be too wide."], "values": {"electron_mass_mₑ": 1.4, "electron_density_of_states_mass_mₑ": 3.0, "effective_density_of_conduction_states_at_300_K_per_cm3": 1.3e+20, "conduction_bottom_at": "Γ", "distance_to_the_next_conduction_band_eV": 0.0, "hole_mass_mₑ": 1.9, "hole_density_of_states_mass_mₑ": 8.4, "effective_density_of_valence_states_at_300_K_per_cm3": 6.2e+20, "valence_top_at": "near k = (0.44, 0, 0)", "distance_to_the_next_valence_band_eV": 0.06}, "structure": {"cell": {"a": 7.845}, "sites": [["La", "2a", 0, 0, 0], ["Au", "6b", 0, 0.5, 0.5], ["Sc", "8c", 0.25, 0.25, 0.25], ["O", "24g", 0, 0.1654, 0.3018]], "relaxed_in": "r²SCAN", "starting_structure": "a calculated one from the Alexandria database"}, "ground_state": {"method": "r²SCAN", "program": "dft", "energy_above_hull_meV_per_atom": 0, "magnetic_order": "none"}, "notes_on_the_results": {"notes": ["Three bands meet at the conduction bottom."]}, "run_times": {"this_property": ["r²SCAN single point with band energies, 2 runs (20 atoms, 32 k-points): 9 s (bands at 1 k-point) and 13 s (bands at 18 k-points) on 4 vCPUs (AMD EPYC).", "r²SCAN single point with band energies, 5 runs (20 atoms, 32 k-points): from 12 s (bands at 116 k-points) to 23 s (bands at 320 k-points) on 16 vCPUs (AMD EPYC), summing to 93 s.", "BoltzTraP2, band interpolation and Boltzmann transport (20 atoms, 11 bands, 466 irreducible k-points): 11 s on 4 vCPUs (AMD EPYC).", "Together these used 27 vCPU-minutes."]}}